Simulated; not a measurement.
{"formula": "YCuAu", "space_group": "P-6m2", "property": "relaxed structure and formation energy", "method": {"name": "r²SCAN", "program": "our DFT code", "known_error": "On alloys and other crystals with few anions or none in our tests, it missed measured formation enthalpies by 0.05 eV per atom and volumes by 1.5% on average. Its competing phases and elements may have used any of our builds. Put on one zero, their energies agreed within 0.13 meV per atom in nine of ten, but about one magnetic run in fifty ended in another state."}, "notes": ["A learned potential took the relaxation's first steps, and DFT finished it. No distortion of lower symmetry was looked for, except any that an order of spins or orbitals brings, so the crystal may be unstable against one.", "The values with spin–orbit coupling rest on a further run, with no atom moved. All the others leave it out. In our tests on six compounds, our DFT code and VASP differed by 0.01 eV per atom on average in the coupling's effect on the formation energy.", "The hull is built from a list of measured and predicted phases of these elements, in the same method. Most of those were relaxed by a learned potential and then loosely by DFT, which in a few left the potential's cell as it was.", "In our tests the cohesive energies of 22 transition metals missed by 0.4 eV per atom on average, and a compound carries its elements' errors in proportion.", "The states at the Fermi level are averaged over about 0.1 eV.", "The formation energy is relative to hcp Y (ferromagnetic in r²SCAN, unlike the real metal; the moments lower that metal by about 40 meV per Y atom), fcc Cu and fcc Au.", "Our list of phases has no other structure of this formula, so none was compared."], "values": {"formation_energy_eV_per_atom": -0.597, "energy_above_hull_meV_per_atom": 53, "cohesive_energy_eV_per_atom": 4.41, "band_gap_eV": 0.0, "states_at_fermi_level_per_eV_per_atom": 0.52, "unenhanced_sommerfeld_coefficient_mJ_per_K2_per_mol_of_atoms": 1.21, "density_g_per_cm3": 9.68, "volume_Å3_per_atom": 19.99, "magnetic_order": "none", "formation_energy_with_spin_orbit_eV_per_atom": -0.622, "band_gap_with_spin_orbit_eV": 0.0, "states_at_fermi_level_with_spin_orbit_per_eV_per_atom": 0.54, "dimensions_of_bonding": 3, "is_polar": false, "nearest_neighbours_Å": {"Cu–Au": 2.55, "Y–Au": 3.11}, "neighbours": {"Y": "6 Au at 3.11 Å, 6 Cu at 3.11 Å and 2 Y at 3.55 Å", "Cu": "3 Au at 2.55 Å and 6 Y at 3.11 Å", "Au": "3 Cu at 2.55 Å and 6 Y at 3.11 Å"}, "shortest_distances_of_other_pairs_Å": {"Cu–Cu": 3.55, "Au–Au": 3.55}, "lowest_mixture_of_other_formulas": [{"formula": "YAu", "space_group": "Cmcm", "share_of_atoms": 0.5, "formation_energy_eV_per_atom": -0.957, "structure_is_from": "the Materials Project"}, {"formula": "YCu4Au", "space_group": "F-43m", "share_of_atoms": 0.5, "formation_energy_eV_per_atom": -0.343, "structure_is_by_analogy": true}], "energy_above_that_mixture_meV_per_atom": 53}, "structure": {"cell": {"a": 4.414, "c": 3.554}, "sites": [["Y", "1a", 0, 0, 0], ["Cu", "1d", "1/3", "2/3", 0.5], ["Au", "1f", "2/3", "1/3", 0.5]], "relaxed_in": "r²SCAN", "before_relaxation": {"source": "a calculated one from the Alexandria database", "space_group": "P-6m2", "cell": {"a": 4.485, "c": 3.514}, "sites": [["Y", "1a", 0, 0, 0], ["Cu", "1d", "1/3", "2/3", 0.5], ["Au", "1f", "2/3", "1/3", 0.5]]}}, "notes_on_the_results": {"notes": ["No lower state came from starting with parallel or opposed spins."]}, "run_times": {"relaxation_and_ground_state": ["The learned potential PET-MAD, first guess at the structure, which DFT may not use (3 atoms): 13 s on 4 vCPUs (AMD EPYC).", "Our DFT code, r²SCAN single point, 9 runs: from 5 s (3 atoms, 640 k-points, light settings) to 20 s (6 atoms, 320 k-points, spin-polarised, light settings) on 4 vCPUs (AMD EPYC), summing to 94 s.", "Our DFT code, r²SCAN relaxation (3 atoms, 891 k-points, 4 steps): 11 s on 4 vCPUs (AMD EPYC).", "Our DFT code, r²SCAN relaxation (3 atoms, 4,275 k-points, 4 steps): 10 s on 16 vCPUs (AMD EPYC).", "Our DFT code, r²SCAN single point with band energies (3 atoms, 891 k-points, bands at 290 k-points): 11 s on 4 vCPUs (AMD EPYC).", "Our DFT code, r²SCAN single point with density of states (3 atoms, 2,704 k-points): 20 s on 4 vCPUs (AMD EPYC).", "Our DFT code, r²SCAN+SOC single point with density of states (3 atoms, 2,704 k-points): 14 s on 16 vCPUs (AMD EPYC).", "Together these used 16 vCPU-minutes."]}}